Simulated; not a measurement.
{"formula": "Sr3Ge2B6O16", "space_group": "P-1", "property": "elastic stiffness", "method": {"name": "r²SCAN, from the stresses under strains of about 1% with the atoms relaxed, at 0 K", "program": "dft", "known_error": "In our tests of r²SCAN on semiconductors and insulators without moments, the bulk modulus was typically 6% from the measured one (167 crystals), and the shear modulus 4%, mostly too high (57)."}, "notes": ["The constants are the independent ones, in Voigt's notation, with x along a and y in the plane of a and b.", "The first three moduli are a polycrystal's, as Hill's means of Reuss's and Voigt's bounds, and they give the sound speeds and the Debye temperature. The hydrostatic bulk modulus is a single crystal's, in the limit of zero pressure. The minimum conductivity is Cahill's estimate of what vibrations alone would carry in the same solid fully disordered, at high temperature, and isn't the crystal's.", "An elastically stable crystal can still have unstable vibrations.", "The remaining notes are on the crystal's structure and ground state.", "The gap in r²SCAN is typically 20 to 30% too narrow, by our tests."], "values": {"bulk_modulus_GPa": 91.7, "shear_modulus_GPa": 51.0, "young_modulus_GPa": 129, "poisson_ratio": 0.27, "elastically_stable": true, "elastic_constants_GPa": {"C11": 181, "C12": 53.3, "C13": 57.9, "C22": 139, "C23": 50.2, "C33": 203, "C44": 46.1, "C55": 71.2, "C66": 35.7, "C14": -1.2, "C15": -0.3, "C16": 3.5, "C24": 9.8, "C25": 1.2, "C26": 8.9, "C34": 19.2, "C35": 2.1, "C36": -5.0, "C45": -14.3, "C46": 5.9, "C56": 2.3}, "density_g_per_cm3": 4.1, "hydrostatic_bulk_modulus_GPa": 89.3, "bulk_modulus_bounds_GPa": [89.3, 94.0], "shear_modulus_bounds_GPa": [47.3, 54.7], "universal_anisotropy_index": 0.84, "bulk_over_shear_modulus": 1.8, "young_moduli_along_x_y_z_GPa": [151, 114, 166], "linear_compressibilities_along_x_y_z_per_TPa": [3.04, 5.18, 2.99], "longitudinal_sound_speed_km_per_s": 6.24, "transverse_sound_speed_km_per_s": 3.53, "mean_sound_speed_km_per_s": 3.92, "debye_temperature_K": 526, "minimum_lattice_thermal_conductivity_W_per_m_K": 1.5}, "structure": {"cell": {"a": 5.005, "b": 7.343, "c": 8.483, "alpha": 76.49, "beta": 77.2, "gamma": 89.74}, "sites": [["Sr", "1a", 0, 0, 0], ["Sr", "2i", 0.0967, 0.593, 0.7575], ["Ge", "2i", 0.2991, 0.1856, 0.553], ["B", "2i", 0.2707, 0.7422, 0.3042], ["B", "2i", 0.46, 0.3117, 0.9606], ["B", "2i", 0.4611, 0.0903, 0.2409], ["O", "2i", 0.0293, 0.3074, 0.6406], ["O", "2i", 0.1869, 0.3216, 0.9883], ["O", "2i", 0.266, 0.1827, 0.3535], ["O", "2i", 0.2935, 0.9639, 0.6885], ["O", "2i", 0.3312, 0.9347, 0.2043], ["O", "2i", 0.3748, 0.6112, 0.1974], ["O", "2i", 0.3871, 0.704, 0.454], ["O", "2i", 0.409, 0.7719, 0.9147]], "relaxed_in": "r²SCAN", "starting_structure": "a measured one from the Crystallography Open Database"}, "ground_state": {"method": "r²SCAN", "program": "dft", "energy_above_hull_meV_per_atom": 0, "magnetic_order": "none"}, "run_times": {"this_property": ["r²SCAN relaxation in a fixed cell for the elastic constants, 13 runs (27 atoms, 60 k-points): from 16 s (4 steps) to 27 s (6 steps) on 16 vCPUs (AMD EPYC), summing to 4.7 min."]}}